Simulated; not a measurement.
{"formula": "Ba8SrMg2", "space_group": "C2/m", "property": "surface energy and work function", "of": {"face": "(4 0 -3)", "termination": "Ba2Mg, with 2 Ba at 0.18 Å beneath it as cut"}, "method": {"name": "r²SCAN on a slab", "program": "dft", "known_error": "In our r²SCAN tests on four faces of Fe and Ni, work functions were 0.25 to 1.0 eV too low, and Fe's mean surface energy matched measurement; other magnets' are untested."}, "notes": ["The slab was started in the crystal's magnetic order, and no other was tried at the face.", "The surface stress is rough: in our test on one face of a metal, it went from 0.8 to 1.9 N/m with the mesh and the thickness.", "The slab is bare and stoichiometric. A learned potential (PET-OMat) chose its cut and starting positions, from which r²SCAN relaxed it. A reconstruction may have been missed, and no other thickness was tried."], "caution": "Some of these results are doubtful; see the notes after them.", "structure": {"cell": {"a": 20.601, "b": 6.448, "c": 10.098, "beta": 113.35}, "sites": [["Ba", "4i", 0.1205, 0, 0.4818], ["Ba", "4i", 0.1904, 0, 0.9505], ["Ba", "4i", 0.34, 0, 0.758], ["Ba", "4i", 0.4451, 0, 0.2686], ["Sr", "2a", 0, 0, 0], ["Mg", "4i", 0.2799, 0, 0.3446]], "relaxed_in": "r²SCAN", "starting_structure": "a calculated one from the Alexandria database", "slab": {"atoms": 44, "thickness_A": 13.0, "surface_cell": {"a": 6.45, "b": 29.64, "gamma": 83.8}}}, "values": {"surface_energy_J_per_m2": 0.33, "work_function_eV": 2.46, "tensile_surface_stress_averaged_over_directions_N_per_m": 0.2, "outer_atoms_move_out_from_slab_middle_A": {"Mg": -0.44, "Ba": {"least": -0.04, "greatest": 0.64}}}, "ground_state": {"method": "r²SCAN", "program": "dft", "energy_above_hull_meV_per_atom": 48, "magnetic_order": "ferromagnetic", "kind_of_order_is_decided_in_this_method": false}, "notes_on_the_results": {"notes": ["The atoms of so soft a crystal can stay where the learned potential left them, with forces under the limit, so the outer atoms' moves are unsure.", "The final run, on a finer mesh than the relaxation's, leaves forces of up to 0.10 eV/Å, so the moves are rough.", "The cut breaks 11.1 Ba–Ba (4.25 to 4.74 Å), 4.2 Ba–Mg (3.66 to 4.04 Å) and 4.2 Ba–Sr (4.15 to 4.63 Å) bonds per nm², for the two new faces together.", "The remaining notes are on the crystal's structure and ground state.", "The magnetic order is undecided, since the lowest states are too close to rank with confidence. DFT often gives a metal weak moments that the real one lacks, so this one's may not be real."]}, "run_times": {"this_property": ["The learned potential PET-OMat, first guess at the structure, which DFT may not use (11 atoms): 9 s on 4 vCPUs (AMD EPYC).", "The learned potential PET-OMat, screening and relaxations of candidate slabs, 3 runs (at most 96 atoms): from 30 s (1 face) to 4.6 min (19 faces) on 16 vCPUs (AMD EPYC), summing to 5.9 min.", "r²SCAN relaxation in a fixed cell, 3 runs (spin-polarised, cell with vacuum): from 3.9 min (44 atoms, 8 k-points, 5 steps) to 32 min (44 atoms, 12 k-points, 7 steps) on 16 vCPUs, summing to 52 min.", "r²SCAN single point, 6 runs (spin-polarised): from 5.3 min (11 atoms, 360 k-points) to 44 min (44 atoms, 18 k-points, cell with vacuum) on 16 vCPUs, summing to 98 min.", "Together these used 42 vCPU-hours.", "These runs were for 3 cuts of its faces together."]}}